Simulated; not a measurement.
{"formula": "C2H4AgN5O5", "space_group": "Cc", "property": "band gap under pressure", "method": {"name": "r²SCAN+rVV10, from cells of slightly less and more volume with the shape and atoms relaxed, at 0 K", "program": "dft", "known_error": "In our tests of r²SCAN on nine mostly stiff crystals without moments, the gap's dE/d ln V was on average 1.0 eV from the measured one and its dE/dP 7 meV per GPa, though a soft crystal's error per GPa can be many times that."}, "notes": ["Its molecules, chains or layers are only weakly bound to one another, so the modulus, and any slope per GPa, is rough.", "The remaining notes are on the crystal's structure and ground state.", "r²SCAN+rVV10 puts Cu's and Ag's filled d levels too high, so such a compound's gap is typically 0.6 to 1.1 eV too narrow, and can close."], "caution": "Some of these results are doubtful; see the notes after them.", "structure": {"cell": {"a": 9.92, "b": 12.401, "c": 5.358, "beta": 91.79}, "sites": [["Ag", "4a", -0.0053, 0.0867, -0.0057], ["C", "4a", 0.0799, 0.3245, 0.7015], ["C", "4a", 0.187, 0.3999, 0.3729], ["O", "4a", 0.0647, 0.2827, 0.9048], ["O", "4a", 0.101, 0.106, 0.506], ["O", "4a", 0.2229, 0.0389, 0.0064], ["O", "4a", 0.2763, 0.425, 0.2306], ["O", "4a", 0.3197, 0.1181, 0.5049], ["N", "4a", 0.051, 0.4166, 0.3408], ["N", "4a", 0.203, 0.3495, 0.6004], ["N", "4a", 0.215, 0.0631, 0.5066], ["N", "4a", 0.3277, 0.3315, 0.7167], ["N", "4a", 0.4849, 0.1423, 0.0272], ["H", "4a", 0.0094, 0.4049, 0.1661], ["H", "4a", 0.3234, 0.3582, 0.8969], ["H", "4a", 0.3456, 0.2505, 0.7129], ["H", "4a", 0.3961, 0.1085, 0.0815]], "relaxed_in": "r²SCAN+rVV10", "starting_structure": "a measured one from the Crystallography Open Database"}, "values": {"gap_slope_with_pressure_meV_per_GPa": -62.7, "gap_slope_with_log_volume_eV": 1.57, "least_direct_gap_slope_with_log_volume_eV": null, "hydrostatic_bulk_modulus_GPa": 25.0}, "ground_state": {"method": "r²SCAN+rVV10", "program": "dft", "energy_above_hull_meV_per_atom": 408, "band_gap_eV": 3.2, "magnetic_order": "none"}, "notes_on_the_results": {"notes": ["With 2% less and more volume (steps of 0.02 in ln V), and the shape and atoms relaxed, the pressure changes by +0.54 and −0.46 GPa, which is a bulk modulus of 25.0 GPa. Each 1% of volume changes a by 0.08%, b by 0.44% and c by 0.48%, and the angles too.", "The r²SCAN+rVV10 gap changes by −28 meV when squeezed and by +35 meV when stretched, so dE/d ln V is 1.57 eV and dE/dP is −62.7 meV per GPa.", "The least direct gap changes by −21 meV when squeezed and by +30 meV when stretched. Those make no single slope. The squeezed side alone gives a dE/d ln V of 1.04 eV and the stretched side 1.48, and neither counts as a result.", "The remaining notes are on the crystal's structure and ground state.", "Its volume ends 6% smaller than in the measured structure from which it began. The calculation leaves out thermal and zero-point expansion."]}, "run_times": {"this_property": ["r²SCAN+rVV10 relaxation in a fixed cell, 9 runs (34 atoms, 120 k-points): from 22 s (1 step) to 83 s (9 steps) on 16 vCPUs (AMD EPYC), summing to 8.6 min.", "r²SCAN+rVV10 single point with band energies, 3 runs (34 atoms, 30 k-points, bands at 53 k-points): 14 to 18 s each on 16 vCPUs (AMD EPYC), summing to 48 s.", "Together these used 2.5 vCPU-hours."]}}